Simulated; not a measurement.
{"formula": "PbTiO3", "space_group": "P4mm", "property": "a dopant's or impurity's charge states, levels and formation energy", "of": {"defect": "interstitial H"}, "series": ["Guests between the atoms in PbTiO3 (P4mm)", "H between the atoms in different crystals"], "results": {"r²SCAN": {"method": {"name": "r²SCAN supercell at one k-point, searched from several starting structures in PBEsol, corrected for its size, and set against HSE06's band edges, with the energies of the states that are stable or nearly so from a larger supercell of 115 atoms", "program": "VASP 6.6.1 for the supercells and the alignment of the band edges, and our DFT code for the host's permittivities, gap in HSE06 and competing phases, with our own scripts for the search, the relaxations and the size correction", "known_error": "As it's run here, 10 levels of interstitial hydrogen were 0.07 eV from measured ones on average, or 25% of their mean depth, and mostly too deep. The tests of the method as it's run here weren't blind: the calculation, and our rules for which values count, were refined after results on those cases had been seen, though nothing was fitted to them. With earlier builds and no larger supercell, a blind test passed our mark on hydrogen in eight semiconductors, whose depths were 0.07 eV from measured ones on average (17% of the mean depth). In wide gaps hydrogen came out deep where a shallow state is also seen. Formation energies were checked only for 8 interstitial 3d metals in Si, and were 0.43 eV (16%) from measured ones on average, and mostly too low.", "formation_energies": "They are VASP's, all lowered by 0.04 eV, which is our DFT code's difference from it on single points at a charge of +1, each with its own elements. That is because VASP's PAW files here are lighter."}, "values": {"host_band_gap_in_HSE06_eV": 3.06, "stable_charges": [1, -1], "transition_levels": [{"charges": "+1/-1", "above_valence_band_eV": 2.72, "below_conduction_band_eV": 0.34}], "formation_energy_with_fermi_level_at_valence_band_top_eV": {"+1": -0.57, "-1": 4.87}, "formation_energy_with_fermi_level_in_mid_gap_eV": 0.96, "growth_for_these_energies": {"favours_the_defect": "most", "chemical_potentials_from_elements_at_0_K_eV": {"H": -0.71}, "in_equilibrium_with": ["H₂ gas at 1000 K and 1 bar"]}}, "bader_charges": {"method": "Bader's partition of r²SCAN's density in our DFT code, on VASP's structures and spins, in units of e. They are usually much smaller than formal charges.", "by_the_cell's_charge": {"+1": {"guest": 0.55, "nearest_neighbours": [{"element": "O", "count": 1, "mean_charge": -1.27, "in_the_perfect_crystal": -1.27}]}, "−1": {"guest": -0.38, "nearest_neighbours": [{"element": "Pb", "count": 1, "mean_charge": 1.38, "in_the_perfect_crystal": 1.43}, {"element": "Ti", "count": 1, "mean_charge": 2.16, "in_the_perfect_crystal": 2.28}]}}}, "second_code": {"method": "Our DFT code repeated the stable states in r²SCAN as single points on VASP's structures and spins, with its own PAW files and its own energies of the elements. It then searched each for a lower electronic state, with the spin free and the atoms held. The structures, the band edges, any change in a larger supercell and any hydrogen-like estimate are taken from the first calculation, so those aren't checked.", "levels_above_valence_band": {"(+1/−1)": {"VASP_eV": 2.72, "dft_eV": 2.74, "difference_as_percent_of_the_gap": 0.8}}, "formation_energy_from_the_elements_in_mid_gap": {"VASP_eV": 0.29, "dft_eV": 0.25, "difference_as_percent": -14.0}, "search_by_charge": {"+1": "It found no state more than 0.05 eV lower.", "−1": "It found no state more than 0.05 eV lower."}}}, "HSE06": {"method": {"name": "HSE06 supercell at one k-point, with the atoms relaxed from where r²SCAN left them after a search in PBEsol, and corrected for its size, with r²SCAN's changes of energy in a larger supercell of 115 atoms", "program": "Our DFT code, after the semilocal runs in VASP 6.6.1, with our own scripts for the search, the relaxations and the size correction", "known_error": "As it's run here, 10 levels of interstitial hydrogen were 0.06 eV from measured ones on average, or 23% of their mean depth. The tests of the method as it's run here weren't blind: the calculation, and our rules for which values count, were refined after results on those cases had been seen, though nothing was fitted to them. With an earlier build of VASP, no larger supercell and the atoms held, a blind test passed our mark on hydrogen in eight semiconductors, whose depths were 0.09 eV from measured ones on average (20% of the mean depth). In wide gaps hydrogen came out deep where a shallow state is also seen."}, "values": {"host_band_gap_eV": 3.12, "stable_charges": [1, 0, -1], "transition_levels": [{"charges": "+1/0", "above_valence_band_eV": 2.78, "below_conduction_band_eV": 0.34}, {"charges": "0/-1", "above_valence_band_eV": 2.98, "below_conduction_band_eV": 0.13}], "capture_of_a_carrier": {"charge_before": 0, "captures": "hole", "zero_phonon_line_eV": 2.78, "relaxation_energy_eV": 0.92, "mean_phonon_energy_meV": 80, "huang_rhys_factor": 11.5, "classical_barrier_to_nonradiative_capture_eV": 0.93, "emission_peak_if_radiative_eV": 1.86, "emission_width_at_300_K_eV": 0.67}}}, "DD-RSH-CAM": {"method": {"name": "DD-RSH-CAM supercell at one k-point, with the atoms relaxed from where r²SCAN left them after a search in PBEsol, and corrected for its size, with r²SCAN's changes of energy in a larger supercell of 115 atoms", "program": "Our DFT code, after the semilocal runs in VASP 6.6.1, with our own scripts for the search, the relaxations and the size correction", "known_error": "As it's run here, 10 levels of interstitial hydrogen were 0.18 eV from measured ones on average, or 67% of their mean depth, and mostly too deep. We count that as a miss. The tests of the method as it's run here weren't blind: the calculation, and our rules for which values count, were refined after results on those cases had been seen, though nothing was fitted to them. With an earlier build of VASP, no larger supercell and the atoms held, a blind test passed our mark on hydrogen in eight semiconductors, whose depths were 0.13 eV from measured ones on average (29% of the mean depth). In wide gaps hydrogen came out deep where a shallow state is also seen."}, "values": {"host_band_gap_eV": 3.86, "stable_charges": [1, 0, -1], "transition_levels": [{"charges": "+1/0", "above_valence_band_eV": 2.83, "below_conduction_band_eV": 1.03}, {"charges": "0/-1", "above_valence_band_eV": 3.65, "below_conduction_band_eV": 0.21}], "capture_of_a_carrier": {"charge_before": 0, "captures": "hole", "zero_phonon_line_eV": 2.83, "relaxation_energy_eV": 1.14, "mean_phonon_energy_meV": 79, "huang_rhys_factor": 14.4, "classical_barrier_to_nonradiative_capture_eV": 0.62, "emission_peak_if_radiative_eV": 1.69, "emission_width_at_300_K_eV": 0.74}}}}, "agreement": "The functionals r²SCAN, HSE06 and DD-RSH-CAM agree that this defect can turn positive (a donor level) or negative (an acceptor level), but not on its charges: in r²SCAN it is stable at a charge of +1 and −1; in HSE06 and DD-RSH-CAM at +1, 0 and −1. A level counts here however deep it is, and needn't dope the crystal. Of the levels that can be compared, (+1/0) differs most: HSE06 and DD-RSH-CAM put it 89% and 73% of the way up their gaps, and differ by 16% of the gap. These results aren't independent: the hybrids start from r²SCAN's structures and spins, or from each other's, and try no other charge, and r²SCAN takes HSE06's band edges.", "formation_energy_from_the_elements_in_mid_gap": {"about": "The guest comes from its element at 0 K, and any atom that it replaces returns to its own, so no compound limits their chemical potentials. The Fermi level is in the middle of HSE06's gap, and each method has its own lowest charge there. The elements have r²SCAN's structures and magnetic orders in each method, but for weak moments and moves worth under 0.05 eV, and any change that r²SCAN found in a larger supercell is added in each. Unless it's noted otherwise, the r²SCAN and rev-vdW-DF2 values are VASP's, shifted by our DFT code's difference from it on single points in r²SCAN. The HSE06 value comes from the same code and supercells as its levels, with no dispersion forces. The rev-vdW-DF2 value comes from single points in VASP on r²SCAN's structures and spins, at each charge within 0.5 eV of the lowest in r²SCAN. HSE06's and rev-vdW-DF2's formation energies haven't been checked against measurements.", "r²SCAN": {"program": "VASP, shifted towards our DFT code", "charge": 1, "energy_eV": 0.25}, "HSE06": {"program": "our DFT code", "charge": 1, "energy_eV": 0.15, "by_charge_with_fermi_level_at_valence_band_top_eV": {"+1": -1.41, "0": 1.37, "−1": 4.35}}, "rev-vdW-DF2": {"program": "VASP, shifted towards our DFT code", "charge": 1, "energy_eV": 0.32}, "agreement": {"on_the_sign": "they agree", "spread_eV": 0.17, "spread_as_percent_of_the_mean_size": 71}}, "explaining_quantities": {"about": "These are for the first supercell, and the charges that came out stable, except those whose energy is only an estimate. Each functional relaxes from the last one's structure, and stops once it's predicted to gain under 8 meV more (16 in r²SCAN, after its first step), so distances may be a few hundredths of an Å off its own minimum, or still the last one's. One k-point can split bonds that should be equal, by as much as 6% for a soft centre in a narrow gap, and so a splitting of that size doesn't show a real distortion. A guest's move off its site may be false too. Orbitals are Kohn–Sham ones at the supercell's one k-point, which misses the band edges, and count from that functional's own valence-band top with no correction for the cell's charge, so they aren't transition levels. The nearest atoms needn't all be bonded.", "host_band_edges_on_r²SCAN's_structure_with_the_mean_potentials_aligned": {"r²SCAN": {"valence_band_top_eV": 0.0, "conduction_band_bottom_eV": 2.14}, "HSE06": {"valence_band_top_eV": -0.37, "conduction_band_bottom_eV": 2.69}}, "host_static_permittivity_in_r²SCAN_principal_values": [16.8, 52.2, 52.2], "r²SCAN": {"moments_and_shares": "within VASP's atomic spheres", "by_charge": {"+1": {"nearest_atoms_Å": {"O": [0.98, 2.19, 2.23], "Ti": [2.32]}, "largest_move_of_a_host_atom_Å": 0.25, "the_cell's_moment_μB": 0, "highest_filled_orbital": {"eV": -0.54, "percent_on_the_guest": 0}, "lowest_empty_orbital": {"eV": 2.13, "percent_on_the_guest": 0}}, "-1": {"nearest_atoms_Å": {"Ti": [1.67], "Pb": [1.99], "O": [2.11, 2.12]}, "largest_move_of_a_host_atom_Å": 0.31, "the_cell's_moment_μB": 0, "highest_filled_orbital": {"eV": 0.56, "percent_on_the_guest": 15}, "lowest_empty_orbital": {"eV": 2.18, "percent_on_the_guest": 0}}}}, "HSE06": {"moments_and_shares": "Hirshfeld's and Voronoi's, in our DFT code", "by_charge": {"+1": {"nearest_atoms_Å": {"O": [0.97, 2.2, 2.23], "Ti": [2.32]}, "largest_move_of_a_host_atom_Å": 0.25, "the_cell's_moment_μB": 0, "highest_filled_orbital": {"eV": -0.56, "percent_on_the_guest": 0}, "lowest_empty_orbital": {"eV": 3.15, "percent_on_the_guest": 0}}, "0": {"nearest_atoms_Å": {"O": [0.97, 2.22, 2.23], "Ti": [2.27]}, "largest_move_of_a_host_atom_Å": 0.25, "the_cell's_moment_μB": 1, "moment_on_the_guest_μB": 0.01, "highest_filled_orbital": {"eV": 1.98, "percent_on_the_guest": 1}, "lowest_empty_orbital": {"eV": 3.24, "percent_on_the_guest": 0}}, "-1": {"nearest_atoms_Å": {"Ti": [1.66], "Pb": [2.03], "O": [2.08, 2.09]}, "largest_move_of_a_host_atom_Å": 0.33, "the_cell's_moment_μB": 0, "highest_filled_orbital": {"eV": 0.58, "percent_on_the_guest": 25}, "lowest_empty_orbital": {"eV": 3.18, "percent_on_the_guest": 0}}}}, "DD-RSH-CAM": {"moments_and_shares": "Hirshfeld's and Voronoi's, in our DFT code", "by_charge": {"+1": {"nearest_atoms_Å": {"O": [0.95, 2.21, 2.24], "Ti": [2.31]}, "largest_move_of_a_host_atom_Å": 0.25, "the_cell's_moment_μB": 0, "highest_filled_orbital": {"eV": -0.55, "percent_on_the_guest": 0}, "lowest_empty_orbital": {"eV": 3.88, "percent_on_the_guest": 0}}, "0": {"nearest_atoms_Å": {"O": [0.96, 2.22, 2.25], "Ti": [2.29]}, "largest_move_of_a_host_atom_Å": 0.26, "the_cell's_moment_μB": 1, "moment_on_the_guest_μB": 0.01, "highest_filled_orbital": {"eV": 1.15, "percent_on_the_guest": 1}, "lowest_empty_orbital": {"eV": 3.96, "percent_on_the_guest": 0}}, "-1": {"nearest_atoms_Å": {"Ti": [1.65], "Pb": [2.03], "O": [2.08, 2.09]}, "largest_move_of_a_host_atom_Å": 0.34, "the_cell's_moment_μB": 0, "highest_filled_orbital": {"eV": 0.56, "percent_on_the_guest": 25}, "lowest_empty_orbital": {"eV": 3.91, "percent_on_the_guest": 0}}}}}, "structure": {"host": {"relaxed_in": "r²SCAN", "relaxed_by": "our DFT code", "cell": {"a": 3.842, "c": 4.483}, "sites": [["Pb", "1a", 0, 0, 0], ["Ti", "1b", 0.5, 0.5, 0.4515], ["O", "1b", 0.5, 0.5, 0.8398], ["O", "2c", 0.5, 0, 0.3487]], "starting_structure": "a measured one from the Crystallography Open Database"}, "defect_in_r²SCAN": {"supercell_vectors_Å": [[7.685, -3.842, 4.483], [3.842, 7.685, -4.483], [-3.842, 7.685, 4.483]], "the_16_nearest_atoms_from_the_guest_by_charge_Å": {"+1": [["O", 0.01, -0.88, -0.42], ["O", -1.92, 0.87, -0.6], ["O", 1.96, 0.87, -0.61], ["Ti", -2.05, -1.07, -0.16], ["Ti", 2.08, -1.06, -0.16], ["Pb", 0.0, 0.97, -2.35], ["Pb", 0.03, 0.93, 2.41], ["O", -2.02, -1.06, 1.6], ["O", 2.05, -1.04, 1.6], ["O", 0.01, 2.77, -0.61], ["Ti", -1.9, 2.78, -0.15], ["Ti", 1.93, 2.79, -0.16], ["O", -1.85, -2.92, -0.63], ["O", 1.88, -2.92, -0.62], ["O", -1.87, -1.0, -2.85], ["O", 1.92, -1.03, -2.84]], "-1": [["Ti", -1.05, 1.06, -0.74], ["Pb", 0.83, -0.82, 1.62], ["O", -1.25, -0.8, -1.5], ["O", 0.81, 1.27, -1.5], ["O", -1.35, 1.37, 1.02], ["O", -1.1, -2.63, 0.86], ["O", 2.65, 1.16, 0.86], ["Ti", -1.15, -2.66, -0.9], ["O", 0.76, -2.63, -1.32], ["Ti", 2.68, 1.17, -0.9], ["O", 2.67, -0.74, -1.35], ["Pb", 0.75, -0.74, -2.94], ["O", 0.77, 1.17, 3.15], ["O", -1.15, -0.77, 3.16], ["O", -3.06, 1.11, -1.28], ["O", -1.14, 3.08, -1.29]]}}}, "notes": {"on all the methods": ["Charges from +1 to −1 were calculated, in a supercell of 60 atoms whose images lie 9.7 Å apart. There, at one mean-value k-point, away from Γ, VASP relaxed 45 defect structures with PBEsol, and then, with r²SCAN, the best at each charge that the defect held. A relaxation stops, often at its first step in the second functional, once it is predicted to gain under 4 meV more in the first or 8 meV in the second (16 after its first step), and that gain is counted. One that runs out of steps may have up to 50 meV left. The size correction (after Kumagai and Oba) uses a static permittivity of 17 to 52 by axis. Of the structures in PBEsol, 24 began from random places, at charges of +1 and −1, and eight of these came to no usable end. Where PBEsol left other forms near the best there, the lowest few were relaxed in r²SCAN too. Last, three in PBEsol began from the best structure of a nearby charge. That stage found no clearly lower state that is counted.", "Only its likeliest places and some random ones were calculated, so a lower one may have been missed.", "Only the nearest neighbours are listed, so longer bonds may be left out.", "Every value leaves out spin–orbit coupling, which in r²SCAN narrows the host's gap by 0.02 eV (1%).", "The host was relaxed with its symmetry kept. On a coarser k-mesh that both codes took, VASP's gap with the supercell's PAW files differs from our DFT code's in HSE06 by −0.065 eV (−2.1%), and in DD-RSH-CAM by −0.062 eV (−1.7%). The conduction-band bottom is set by our DFT code's gap, so depths below it from VASP's cells would change by as much against VASP's own.", "DD-RSH-CAM's share of exact exchange comes from the electronic permittivity in r²SCAN, and wasn't made self-consistent. Fitted to the screening in the random-phase approximation on r²SCAN's bands, its inverse range is 1.40 Å⁻¹.", "The search can still miss a lower structure. In 91 settled defects of a random sample, twelve further random starting structures at each charge that they held lowered the least energy at some Fermi level by over 0.1 eV in 11, in r²SCAN's first supercell. The median of those falls was 0.4 eV (17% of the gap), and the largest 1.9 eV. Counting unstable charges too, 27 of 424 states fell by over 0.1 eV. This record's values include no such further random structures.", "To scale any error here, 0.1 eV is 3.3% of this crystal's gap in HSE06. The tests and other runs of ours that the methods' notes cite mostly used earlier builds of the programs."], "on r²SCAN": ["Aligned by the mean electrostatic potential, HSE06's valence-band top lies 0.37 eV below r²SCAN's, and its conduction-band bottom 0.55 eV above r²SCAN's, whose gap is 2.14 eV with the supercell's settings. Unless it is said below, a deep level stays put while those edges move, so its depth changes by that edge's shift.", "With r²SCAN, VASP also relaxed the states that are stable or nearly so in a larger supercell, of 115 atoms whose images lie 12.2 Å apart, and corrected them likewise. That changed their energies by 0.00 eV at +1, −0.02 eV at 0, −0.07 eV at 0 with the electron trapped and −0.02 eV at −1. The results include those changes, while the structures are the first cell's. Any other charge takes the change of the nearest one that was repeated without a trapped carrier. Counting from the valence-band top, the first cell alone gave (+1/−1) at 2.73 eV.", "The level (+1/−1) takes more than one electron at once (negative U), and there the charge 0 lies 0.19 eV higher with its electron self-trapped (and its self-interaction taken out).", "At a charge of +1, it has 1 O at 0.98 Å. At a charge of −1, it has 1 Ti at 1.67 Å and 1 Pb at 1.99 Å.", "These further numbers aren't settled. The distortion that traps the electron costs 0.79 eV, so that its light would peak at 2.12 eV.", "With the Fermi level at the valence-band top, the formation energy is 2.34 eV at a charge of 0. By these runs that charge is never stable.", "H₂ is taken as no richer than at 1000 K and 1 bar, and all else is at 0 K. With the Fermi level less than 0.57 eV above the valence-band top its energy is below zero, so it would form until it had pushed the Fermi level back.", "The level (+1/−1) lies inside r²SCAN's own conduction band, and would leave the gap if it moved with that edge to HSE06's. In such a compound of Pb and Ti, HSE06's gap may be too wide as well as too narrow, and the levels' depths err with it. The edges' error also passes into the formation energies of charged states, and of those with a shallow or localised carrier.", "The chemical potentials rest on energies at 0 K in r²SCAN, by our DFT code, of the elements, the host and any competing phases, each relaxed within its symmetry and searched for lower magnetic states in small cells. Those phases were picked from lists of known and predicted crystals by earlier calculations and learned potentials' estimates, so one may have been missed. Unmeasured cells that seem to be only the host with a little of the guest weren't counted."], "on HSE06": ["Our DFT code then relaxed the perfect cell and four of the defect's structures in HSE06, on the same lattice. The perfect cell's atoms moved by up to 0.04 Å, which gained 0.22 eV, and the defect's structures were given the same moves beforehand. The valence-band top and the gap of 3.12 eV are HSE06's by our DFT code for the crystal's own cell, whose atoms were relaxed likewise, but on a k-mesh and with its symmetry kept. That widened the gap by 0.06 eV.", "At each structure's end our DFT code searched for a lower electronic state, with the net spin free. The atoms were held in that search, so it can miss a state that is lower only once they have moved. For the states that count it found none more than 0.03 eV lower.", "With r²SCAN, VASP also relaxed the states that are stable or nearly so in a larger supercell, of 115 atoms whose images lie 12.2 Å apart, and corrected them likewise. That changed their energies by 0.00 eV at +1, −0.07 eV at 0 and −0.02 eV at −1. HSE06 wasn't run in that cell, and its energies at those charges are given the same changes. Any other charge takes the change of the nearest one that was repeated without a trapped carrier. Where its own electron is spread and not trapped, that state takes the change of the one without it.", "As the Fermi level rises through the gap, the defect's charge goes from +1 to 0, then −1. (+1/0) lies 2.78 eV above the valence-band top and 0.34 eV below the conduction-band bottom. (0/−1) lies 2.98 eV above the valence-band top and 0.13 eV below the conduction-band bottom.", "Counting from the valence-band top, the study from r²SCAN's energies, in HSE06's gap of 3.06 eV on r²SCAN's structure, has (+1/−1) at 2.72 eV.", "At a charge of +1, it has 1 O at 0.97 Å. At a charge of 0, with one unpaired electron and 76% of the atoms' spin on one Ti, it has 1 O at 0.97 Å. At a charge of −1, it has 1 Ti at 1.66 Å and 1 Pb at 2.03 Å.", "The defect's own relaxation in HSE06 gained 0.01 eV at +1, 0.12 eV at 0 and 0.01 eV at −1.", "From H₂ gas at 1000 K and 1 bar, whatever else that would form, H⁺ costs −0.70 eV with the Fermi level at the valence-band top.", "At a charge of 0 the defect can capture a hole from the valence-band top, which frees 2.78 eV. The atoms then move, by 1.9 amu^½ Å in mass-weighted distance, and give 0.92 eV to phonons, so the emission peaks at 1.86 eV. Of that relaxation, 0.28 eV is the correction for the cell's size, mostly for the ions' polarisation beyond it. The motion and its forces are only those within the cell. By the forces that set off that motion, the phonons' mean energy is 80 meV, and so the Huang–Rhys factor is 12. That makes the band 0.64 eV wide at half its height in the cold, and 0.67 eV at 300 K. The two states' parabolas cross 0.93 eV up, which is the classical barrier to capture without light. Any error in HSE06's gap passes into these energies. Stiff modes rule the phonons' mean energy, so the Huang–Rhys factor is a lower bound. This hybrid's light, as it's calculated here, wasn't checked against measurement.", "The charge 0 is stable by only 0.10 eV, which is within this method's error, so it may not be stable at all. In such a compound of Pb and Ti, HSE06's gap may be too wide as well as too narrow, and the levels' depths err with it."], "on DD-RSH-CAM": ["Our DFT code then relaxed the perfect cell and four of the defect's structures in DD-RSH-CAM, on the same lattice. The perfect cell's atoms moved by up to 0.05 Å, which gained 0.43 eV, and the defect's structures were given the same moves beforehand. The valence-band top and the gap of 3.86 eV are DD-RSH-CAM's by our DFT code for the crystal's own cell, whose atoms were relaxed likewise, but on a k-mesh and with its symmetry kept. That widened the gap by 0.10 eV. DD-RSH-CAM's share of exact exchange falls from 100% at short range to 17% at long range, which is the inverse of the crystal's electronic permittivity, and is half way between at 0.3 Å. Where a band edge is made of d levels whose shell isn't full, DD-RSH-CAM's gap can be far too wide: by 1 to 3 eV in the monoxides from MnO to NiO (Liu et al., 2020, J. Phys.: Condens. Matter 32, 015502). In our tests it is 0.7 eV too wide in TiO₂, whose shell is empty, and in LiCoO₂, whose cobalt has no moment, it is 6.5 eV where HSE06 gives 4.2.", "At each structure's end our DFT code searched for a lower electronic state, with the net spin free. The atoms were held in that search, so it can miss a state that is lower only once they have moved. For the states that count it found none more than 0.03 eV lower.", "With r²SCAN, VASP also relaxed the states that are stable or nearly so in a larger supercell, of 115 atoms whose images lie 12.2 Å apart, and corrected them likewise. That changed their energies by 0.00 eV at +1, −0.07 eV at 0 and −0.02 eV at −1. DD-RSH-CAM wasn't run in that cell, and its energies at those charges are given the same changes. Any other charge takes the change of the nearest one that was repeated without a trapped carrier. Where its own electron is spread and not trapped, that state takes the change of the one without it.", "As the Fermi level rises through the gap, the defect's charge goes from +1 to 0, then −1. (+1/0) lies 2.83 eV above the valence-band top and 1.03 eV below the conduction-band bottom. (0/−1) lies 3.65 eV above the valence-band top and 0.21 eV below the conduction-band bottom.", "Counting from the valence-band top, the study from r²SCAN's energies, in HSE06's gap of 3.1 eV, has (+1/−1) at 2.72 eV. That puts (+1/−1) 0.34 eV below HSE06's conduction-band bottom.", "At a charge of +1, it has 1 O at 0.95 Å. At a charge of 0, with one unpaired electron and 83% of the atoms' spin on one Ti, it has 1 O at 0.96 Å. At a charge of −1, it has 1 Ti at 1.65 Å.", "The defect's own relaxation in DD-RSH-CAM gained 0.03 eV at +1, 0.21 eV at 0 and 0.03 eV at −1.", "From H₂ gas at 1000 K and 1 bar, whatever else that would form, H⁺ costs −1.09 eV with the Fermi level at the valence-band top.", "At a charge of 0 the defect can capture a hole from the valence-band top, which frees 2.83 eV. The atoms then move, by 2.3 amu^½ Å in mass-weighted distance, and give 1.14 eV to phonons, so the emission peaks at 1.69 eV. Of that relaxation, 0.29 eV is the correction for the cell's size, mostly for the ions' polarisation beyond it. The motion and its forces are only those within the cell. By the forces that set off that motion, the phonons' mean energy is 79 meV, and so the Huang–Rhys factor is 14. That makes the band 0.71 eV wide at half its height in the cold, and 0.74 eV at 300 K. The two states' parabolas cross 0.62 eV up, which is the classical barrier to capture without light. Any error in DD-RSH-CAM's gap passes into these energies. Stiff modes rule the phonons' mean energy, so the Huang–Rhys factor is a lower bound. This hybrid's light, as it's calculated here, wasn't checked against measurement."]}, "run_times": ["HSE06 single point, with a search for lower states, in our DFT code, 2 runs (60 to 61 atoms): 104 to 268 s each on 8 vCPUs (AMD EPYC).", "HSE06 relaxation, with a search for lower states, in our DFT code, 5 runs (60 to 61 atoms): 443 to 735 s each on 8 vCPUs (Intel Xeon).", "HSE06 band edges of the host in our DFT code (5 atoms): 8 s on 16 vCPUs (AMD EPYC).", "HSE06 relaxation of the host's own cell in our DFT code (5 atoms): 46 s on 8 vCPUs (Intel Xeon).", "HSE06 band edges of the host in our DFT code (5 atoms): 23 s on 8 vCPUs (Intel Xeon).", "DD-RSH-CAM single point, with a search for lower states, in our DFT code, 2 runs (60 to 61 atoms): 137 to 494 s each on 8 vCPUs (AMD EPYC).", "DD-RSH-CAM relaxation, with a search for lower states, in our DFT code, 5 runs (60 to 61 atoms): 510 to 1,416 s each on 8 vCPUs (AMD EPYC, Intel Xeon).", "DD-RSH-CAM band edges of the host in our DFT code (5 atoms): 13 s on 16 vCPUs (AMD EPYC).", "DD-RSH-CAM relaxation of the host's own cell in our DFT code (5 atoms): 74 s on 8 vCPUs (Intel Xeon).", "DD-RSH-CAM band edges of the host in our DFT code (5 atoms): 29 s on 8 vCPUs (AMD EPYC).", "HSE06 single point of a reference in our DFT code (2 atoms): 5 s on 8 vCPUs (AMD EPYC).", "DD-RSH-CAM single point of a reference in our DFT code (2 atoms): 7 s on 8 vCPUs (AMD EPYC).", "r²SCAN single point, with a search for lower states, in our DFT code, 3 runs (60 to 61 atoms): 32 to 60 s each on 8 vCPUs (AMD EPYC, Intel Xeon).", "r²SCAN single point of a reference in our DFT code (2 atoms): 4 s on 8 vCPUs (AMD EPYC)."]}